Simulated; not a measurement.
{"formula": "Li2In", "space_group": "Cmcm", "property": "relaxed structure and formation energy", "method": {"name": "r²SCAN", "program": "dft", "known_error": "On alloys and other crystals with few anions or none in our tests, it missed measured formation enthalpies by 0.05 eV per atom and volumes by 1.5% on average. Its competing phases and elements may have used one too. Put on one zero, their energies agreed within 0.13 meV per atom in nine of ten, but about one magnetic run in fifty ended in another state."}, "notes": ["A learned potential took the relaxation's first steps, and DFT finished it. No distortion of lower symmetry was looked for, except any that an order of spins or orbitals brings, so the crystal may be unstable against one.", "The hull is built from a list of measured and predicted phases of these elements, in the same method. Most of those were relaxed by a learned potential and then loosely by DFT, which in a few left the potential's cell as it was.", "The states at the Fermi level are averaged over about 0.1 eV.", "A label such as Li1 counts that element's sites, in the structure's order.", "The formation energy is relative to bcc Li and tetragonal In."], "structure": {"cell": {"a": 4.736, "b": 9.968, "c": 4.724}, "sites": [["Li", "4c", 0, 0.0895, 0.25], ["Li", "4c", 0, 0.7422, 0.25], ["In", "4c", 0, 0.4132, 0.25]], "relaxed_in": "r²SCAN", "before_relaxation": {"source": "a calculated one from the Materials Project", "space_group": "Cmcm", "cell": {"a": 4.693, "b": 10.06, "c": 4.68}, "sites": [["Li", "4c", 0, 0.0895, 0.25], ["Li", "4c", 0, 0.7426, 0.25], ["In", "4c", 0, 0.4127, 0.25]]}}, "values": {"formation_energy_eV_per_atom": -0.356, "energy_above_hull_meV_per_atom": 0, "cohesive_energy_eV_per_atom": 2.21, "band_gap_eV": 0.0, "states_at_fermi_level_per_eV_per_atom": 0.25, "unenhanced_sommerfeld_coefficient_mJ_per_K2_per_mol_of_atoms": 0.58, "density_g_per_cm3": 3.83, "volume_Å3_per_atom": 18.58, "magnetic_order": "none", "dimensions_of_bonding": 3, "is_polar": false, "nearest_neighbours_Å": {"Li–In": 2.82, "Li–Li": 2.82}, "neighbours": {"Li1": "6 Li (2 at 2.82, 2 at 2.90 and 2 at 2.96 Å) and 7 In (2 at 2.95, 1 at 3.23 and 4 at 3.34 Å)", "Li2": "8 Li (2 at 2.82, 2 at 2.90 and 4 at 3.35 Å) and 5 In (2 at 2.82, 2 at 2.92 and 1 at 3.28 Å)", "In": "12 Li at 2.82 to 3.34 Å and 2 In at 2.93 Å"}, "lowest_mixture_of_other_formulas": [{"formula": "Li9In4", "space_group": "C2/m", "share_of_atoms": 0.722, "formation_energy_eV_per_atom": -0.333, "structure_is_by_analogy": true}, {"formula": "Li3In2", "space_group": "R-3m", "share_of_atoms": 0.278, "formation_energy_eV_per_atom": -0.374, "structure_is_from": "the Materials Project"}], "energy_above_that_mixture_meV_per_atom": -11}, "notes_on_the_results": {"notes": ["Learned potentials relaxed some other structures of this formula and put them higher, and DFT didn't calculate them, so one may still be lower. The nearest is in space group C222_1, and is estimated to lie about 55 meV per atom higher.", "The relaxed crystal is itself among the listed phases, one from the Materials Project, and the Materials Project or the COD lists a sample in its space group.", "No moments survive from a start with parallel spins."]}, "run_times": {"relaxation_and_ground_state": ["r²SCAN single point, 4 runs (6 atoms): from 7 s (96 k-points, spin-polarised) to 10 s (288 k-points, spin-polarised, light settings) on 4 vCPUs (AMD EPYC), summing to 31 s.", "r²SCAN relaxation (6 atoms, 320 k-points, 7 steps): 11 s on 4 vCPUs (AMD EPYC).", "r²SCAN relaxation (6 atoms, 864 k-points, 5 steps): 6 s on 16 vCPUs (AMD EPYC).", "r²SCAN single point with band energies (6 atoms, 420 k-points, bands at 324 k-points): 8 s on 16 vCPUs (AMD EPYC).", "Together these used 6.5 vCPU-minutes."]}}